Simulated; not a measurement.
{"material": "MgS/AlP₀.₆₈₇₅Sb₀.₃₁₂₅ on GaAs(110)", "family": "junctions between semiconductors of different families", "design": {"substrate": "GaAs", "face": "110", "first": "MgS", "second": "AlP0.6875Sb0.3125"}, "junction": "MgS/AlP₀.₆₈₇₅Sb₀.₃₁₂₅ on GaAs(110)", "substrate": "GaAs", "face": "110", "method": "VASP. Each layer is strained to the substrate's lattice and relaxed in r²SCAN+rVV10. Its band edges are HSE06's, plus the shift that spin–orbit coupling gives the valence edge in r²SCAN. A superlattice of the two, relaxed in r²SCAN, lines them up. An alloy's conduction edge is the centre of its lowest unfolded valley. Its valence edge comes from the centre of its cell's three top levels, split again by the standard three-band formula, with its parents' calculated splitting under this strain and the cell's own strength of spin–orbit coupling.", "check_against_measurements": {"summary": "Against 14 measured junctions between families, the barrier for holes missed by 0.38 eV on average and by up to 0.75. Ten have germanium or its tin alloy as one side, six of them from one laboratory, and all ten steps came out too large in size. Only two join a III–V to a II–VI, and both came out about 0.2 eV too small. The other two, with silicon and copper chloride, came out 0.6 eV too small, and silicon-rich layers were left out of these rules after that was seen. Ten were measured on (001), where the offset depends on the interface's make-up, and all were calculated on (110). Barriers for electrons missed by 0.34 on average, their changes were no better than predicting none, and the gaps weren't scored.", "properties": {"barrier for holes": {"bar": "missed, with values 0.38 eV off on average against a bar of 0.34, though its error in a change is 0.17 where predicting no change has 0.49", "least_change_taken_as_resolved": "0.65 eV"}}, "failed": {"barrier for electrons": "an error in a change of 0.34 eV, against a bar of 0.17 and 0.33 for predicting no change"}}, "limits": "The atoms are at rest and the interfaces abrupt. Each layer is taken as coherent and uniform, whether or not it could be grown so. This method's gaps are mostly too small, by up to about 0.3 eV in cubic III–V compounds, 0.5 in cubic II–VI ones and 0.9 in ZnO, so it can close a narrow gap that is really open. Real interfaces between families mix and dope each other, which is left out. Against the centre of the top levels in cells of 256 atoms, in r²SCAN without spin–orbit coupling, an alloy's valence edge was mostly within 0.04 eV, but up to 0.12 too low in alloys of very unlike anions, whose highest, partly localised level lay up to 0.18 above it. The small cell also mixes the valleys, so the conduction edge can lie 0.3 eV above the cell's lowest level, and is then uncertain by about 0.1.", "definition": "A barrier is the step in energy that a carrier meets in passing from the first layer into the second, as the mean of the superlattice's two interfaces. For electrons it is the second layer's conduction edge less the first's, and for holes the first layer's valence edge less the second's.", "barriers_eV": {"HSE06": {"electrons": -0.388, "holes": -2.657}, "HSE06 with spin–orbit coupling": {"electrons": -0.388, "holes": -2.737}}, "alignment_as_calculated": "of type I, with both carriers in the second layer, though its smaller barrier is near enough to zero for the method's error to change the type", "first_layer": {"material": "MgS", "cell": "four atoms", "unstrained_a_by_Vegards_law_A": 5.647, "mean_strain_in_plane_percent": 0.07, "strain_along_growth_axis_percent": -0.15, "mean_tensile_stress_in_plane_GPa": -0.1, "mean_bond_lengths_A": {"Mg–S": 2.445}, "band_gap_eV": {"HSE06": 4.554, "HSE06 with spin–orbit coupling": 4.532}, "HSE06_valleys_above_conduction_edge_eV": {"Γ": [0.0], "X": [0.29, 0.29, 0.29], "Δ": [0.49, 0.49, 0.5], "L": [1.71, 1.71, 1.72, 1.72]}, "r2SCAN_splitting_of_top_two_valence_bands_eV": 0.009, "structure_before_relaxing": {"cell_A": [[3.996, 0.0, 0.0], [0.0, 5.651, 0.0], [0.0, 0.0, 3.991]], "symbols": ["Mg", "S", "Mg", "S"], "positions_A": [[0.0, 0.0, 0.998], [0.0, 1.413, 2.994], [1.998, 2.826, 2.994], [1.998, 4.238, 0.998]]}, "structure_after_relaxing": {"cell_A": [[3.996, 0.0, 0.0], [0.0, 5.651, 0.0], [0.0, 0.0, 3.987]], "symbols": ["Mg", "S", "Mg", "S"], "positions_A": [[-0.0, -0.001, 0.997], [0.0, 1.414, 2.99], [1.998, 2.824, 2.99], [1.998, 4.239, 0.997]]}}, "second_layer": {"material": "AlP0.6875Sb0.3125", "cell": "one special quasirandom structure of 32 atoms", "unstrained_a_by_Vegards_law_A": 5.683, "mean_strain_in_plane_percent": -0.56, "strain_along_growth_axis_percent": 0.23, "mean_tensile_stress_in_plane_GPa": -0.7, "mean_bond_lengths_A": {"Al–P": 2.393, "Al–Sb": 2.6}, "band_gap_eV": {"HSE06": 1.509, "HSE06 with spin–orbit coupling": 1.407}, "HSE06_valleys_above_conduction_edge_eV": {"X": [0.05, 0.05, 0.0], "Δ": [0.18, 0.18, 0.11], "L": [1.01, 1.0, 0.87, 0.92], "Γ": [1.35]}, "splitting_of_top_two_valence_bands_from_its_parents_under_this_strain_eV": 0.047, "small_cells_own_highest_level_above_the_valence_edge_eV": 0.119, "structure_before_relaxing": {"cell_A": [[7.992, 0.0, 0.0], [0.0, 11.302, 0.0], [0.0, 0.0, 8.064]], "symbols": ["Al", "P", "Al", "P", "Al", "Sb", "Al", "P", "Al", "P", "Al", "P", "Al", "P", "Al", "Sb", "Al", "P", "Al", "P", "Al", "P", "Al", "P", "Al", "P", "Al", "Sb", "Al", "Sb", "Al", "Sb"], "positions_A": [[0.0, 0.0, 1.008], [0.0, 1.413, 3.024], [1.998, 2.826, 3.024], [1.998, 4.238, 1.008], [0.0, 0.0, 5.04], [0.0, 1.413, 7.056], [1.998, 2.826, 7.056], [1.998, 4.238, 5.04], [0.0, 5.651, 1.008], [0.0, 7.064, 3.024], [1.998, 8.476, 3.024], [1.998, 9.889, 1.008], [0.0, 5.651, 5.04], [0.0, 7.064, 7.056], [1.998, 8.476, 7.056], [1.998, 9.889, 5.04], [3.996, 0.0, 1.008], [3.996, 1.413, 3.024], [5.994, 2.826, 3.024], [5.994, 4.238, 1.008], [3.996, 0.0, 5.04], [3.996, 1.413, 7.056], [5.994, 2.826, 7.056], [5.994, 4.238, 5.04], [3.996, 5.651, 1.008], [3.996, 7.064, 3.024], [5.994, 8.476, 3.024], [5.994, 9.889, 1.008], [3.996, 5.651, 5.04], [3.996, 7.064, 7.056], [5.994, 8.476, 7.056], [5.994, 9.889, 5.04]]}, "structure_after_relaxing": {"cell_A": [[7.992, 0.0, 0.0], [0.0, 11.302, 0.0], [0.0, 0.0, 8.055]], "symbols": ["Al", "P", "Al", "P", "Al", "Sb", "Al", "P", "Al", "P", "Al", "P", "Al", "P", "Al", "Sb", "Al", "P", "Al", "P", "Al", "P", "Al", "P", "Al", "P", "Al", "Sb", "Al", "Sb", "Al", "Sb"], "positions_A": [[0.141, 0.028, 1.182], [0.021, 1.563, 2.969], [1.993, 2.88, 3.014], [1.995, 4.233, 1.048], [-0.001, 0.174, 4.839], [0.009, 1.501, 7.073], [2.114, 3.013, 7.048], [1.997, 4.23, 4.987], [0.004, 5.575, 1.021], [0.028, 6.932, 3.001], [2.011, 8.323, 2.903], [2.009, 9.885, 1.08], [0.026, 5.601, 5.022], [0.052, 6.917, 7.074], [1.852, 8.486, 7.208], [2.005, 9.88, 5.004], [3.863, 0.132, 1.016], [3.973, 1.531, 2.997], [5.998, 2.854, 2.995], [5.995, 4.237, 1.049], [3.982, 0.27, 5.042], [3.966, 1.543, 7.083], [5.86, 2.985, 7.068], [5.995, 4.234, 4.989], [3.993, 5.499, 1.148], [3.961, 6.934, 2.994], [5.975, 8.181, 3.01], [5.985, 9.887, 1.058], [3.976, 5.526, 4.879], [3.975, 6.966, 7.059], [6.174, 8.345, 7.048], [5.974, 9.885, 4.976]]}}, "superlattice_before_relaxing": {"cell_A": [[7.992, 0.0, 0.0], [0.0, 11.302, 0.0], [0.0, 0.0, 32.058]], "symbols": ["Mg", "S", "Mg", "S", "Mg", "S", "Mg", "S", "Mg", "S", "Mg", "S", "Mg", "S", "Mg", "S", "Mg", "S", "Mg", "S", "Mg", "S", "Mg", "S", "Mg", "S", "Mg", "S", "Mg", "S", "Mg", "S", "Mg", "S", "Mg", "S", "Mg", "S", "Mg", "S", "Mg", "S", "Mg", "S", "Mg", "S", "Mg", "S", "Mg", "S", "Mg", "S", "Mg", "S", "Mg", "S", "Mg", "S", "Mg", "S", "Mg", "S", "Mg", "S", "Al", "P", "Al", "P", "Al", "Sb", "Al", "P", "Al", "P", "Al", "P", "Al", "P", "Al", "Sb", "Al", "P", "Al", "P", "Al", "P", "Al", "P", "Al", "P", "Al", "Sb", "Al", "Sb", "Al", "Sb", "Al", "P", "Al", "P", "Al", "Sb", "Al", "P", "Al", "P", "Al", "P", "Al", "P", "Al", "Sb", "Al", "P", "Al", "P", "Al", "P", "Al", "P", "Al", "P", "Al", "Sb", "Al", "Sb", "Al", "Sb"], "positions_A": [[0.0, 11.301, 0.997], [0.0, 1.414, 2.99], [1.998, 2.824, 2.99], [1.998, 4.239, 0.997], [0.0, 11.301, 4.984], [0.0, 1.414, 6.977], [1.998, 2.824, 6.977], [1.998, 4.239, 4.984], [0.0, 11.301, 8.971], [0.0, 1.414, 10.964], [1.998, 2.824, 10.964], [1.998, 4.239, 8.971], [0.0, 11.301, 12.958], [0.0, 1.414, 14.951], [1.998, 2.824, 14.951], [1.998, 4.239, 12.958], [0.0, 5.65, 0.997], [0.0, 7.065, 2.99], [1.998, 8.475, 2.99], [1.998, 9.89, 0.997], [0.0, 5.65, 4.984], [0.0, 7.065, 6.977], [1.998, 8.475, 6.977], [1.998, 9.89, 4.984], [0.0, 5.65, 8.971], [0.0, 7.065, 10.964], [1.998, 8.475, 10.964], [1.998, 9.89, 8.971], [0.0, 5.65, 12.958], [0.0, 7.065, 14.951], [1.998, 8.475, 14.951], [1.998, 9.89, 12.958], [3.996, 11.301, 0.997], [3.996, 1.414, 2.99], [5.994, 2.824, 2.99], [5.994, 4.239, 0.997], [3.996, 11.301, 4.984], [3.996, 1.414, 6.977], [5.994, 2.824, 6.977], [5.994, 4.239, 4.984], [3.996, 11.301, 8.971], [3.996, 1.414, 10.964], [5.994, 2.824, 10.964], [5.994, 4.239, 8.971], [3.996, 11.301, 12.958], [3.996, 1.414, 14.951], [5.994, 2.824, 14.951], [5.994, 4.239, 12.958], [3.996, 5.65, 0.997], [3.996, 7.065, 2.99], [5.994, 8.475, 2.99], [5.994, 9.89, 0.997], [3.996, 5.65, 4.984], [3.996, 7.065, 6.977], [5.994, 8.475, 6.977], [5.994, 9.89, 4.984], [3.996, 5.65, 8.971], [3.996, 7.065, 10.964], [5.994, 8.475, 10.964], [5.994, 9.89, 8.971], [3.996, 5.65, 12.958], [3.996, 7.065, 14.951], [5.994, 8.475, 14.951], [5.994, 9.89, 12.958], [0.141, 0.028, 17.13], [0.021, 1.563, 18.917], [1.993, 2.88, 18.962], [1.995, 4.233, 16.996], [7.99, 0.174, 20.787], [0.009, 1.501, 23.021], [2.114, 3.013, 22.996], [1.997, 4.23, 20.935], [0.004, 5.575, 16.969], [0.028, 6.932, 18.949], [2.011, 8.323, 18.851], [2.009, 9.885, 17.028], [0.026, 5.601, 20.97], [0.052, 6.917, 23.022], [1.852, 8.486, 23.155], [2.005, 9.88, 20.952], [3.863, 0.132, 16.964], [3.973, 1.531, 18.945], [5.998, 2.854, 18.943], [5.995, 4.237, 16.997], [3.982, 0.27, 20.99], [3.966, 1.543, 23.031], [5.86, 2.985, 23.016], [5.995, 4.234, 20.937], [3.993, 5.499, 17.096], [3.961, 6.934, 18.941], [5.975, 8.181, 18.958], [5.985, 9.887, 17.006], [3.976, 5.526, 20.827], [3.975, 6.966, 23.007], [6.174, 8.345, 22.996], [5.974, 9.885, 20.924], [0.141, 0.028, 25.185], [0.021, 1.563, 26.972], [1.993, 2.88, 27.018], [1.995, 4.233, 25.051], [7.99, 0.174, 28.842], [0.009, 1.501, 31.076], [2.114, 3.013, 31.051], [1.997, 4.23, 28.99], [0.004, 5.575, 25.024], [0.028, 6.932, 27.004], [2.011, 8.323, 26.906], [2.009, 9.885, 25.083], [0.026, 5.601, 29.025], [0.052, 6.917, 31.077], [1.852, 8.486, 31.211], [2.005, 9.88, 29.007], [3.863, 0.132, 25.02], [3.973, 1.531, 27.0], [5.998, 2.854, 26.998], [5.995, 4.237, 25.053], [3.982, 0.27, 29.045], [3.966, 1.543, 31.086], [5.86, 2.985, 31.072], [5.995, 4.234, 28.993], [3.993, 5.499, 25.151], [3.961, 6.934, 26.997], [5.975, 8.181, 27.013], [5.985, 9.887, 25.061], [3.976, 5.526, 28.882], [3.975, 6.966, 31.062], [6.174, 8.345, 31.051], [5.974, 9.885, 28.979]]}, "superlattice_after_relaxing": {"cell_A": [[7.992, 0.0, 0.0], [0.0, 11.302, 0.0], [0.0, 0.0, 32.058]], "symbols": ["Mg", "S", "Mg", "S", "Mg", "S", "Mg", "S", "Mg", "S", "Mg", "S", "Mg", "S", "Mg", "S", "Mg", "S", "Mg", "S", "Mg", "S", "Mg", "S", "Mg", "S", "Mg", "S", "Mg", "S", "Mg", "S", "Mg", "S", "Mg", "S", "Mg", "S", "Mg", "S", "Mg", "S", "Mg", "S", "Mg", "S", "Mg", "S", "Mg", "S", "Mg", "S", "Mg", "S", "Mg", "S", "Mg", "S", "Mg", "S", "Mg", "S", "Mg", "S", "Al", "P", "Al", "P", "Al", "Sb", "Al", "P", "Al", "P", "Al", "P", "Al", "P", "Al", "Sb", "Al", "P", "Al", "P", "Al", "P", "Al", "P", "Al", "P", "Al", "Sb", "Al", "Sb", "Al", "Sb", "Al", "P", "Al", "P", "Al", "Sb", "Al", "P", "Al", "P", "Al", "P", "Al", "P", "Al", "Sb", "Al", "P", "Al", "P", "Al", "P", "Al", "P", "Al", "P", "Al", "Sb", "Al", "Sb", "Al", "Sb"], "positions_A": [[-0.001, 11.159, 1.118], [0.001, 1.25, 3.109], [1.998, 2.633, 2.972], [1.994, 4.114, 0.994], [0.001, 11.132, 5.078], [0.001, 1.259, 7.049], [1.998, 2.66, 6.989], [1.999, 4.055, 4.977], [0.001, 11.138, 9.031], [-0.003, 1.246, 11.026], [1.998, 2.643, 10.976], [1.997, 4.067, 8.989], [0.003, 11.138, 13.028], [0.037, 1.338, 14.996], [1.996, 2.822, 15.033], [1.997, 4.076, 12.942], [0.001, 5.577, 0.932], [0.003, 6.9, 3.005], [2.0, 8.309, 3.025], [2.007, 9.754, 1.017], [0.001, 5.473, 4.995], [0.001, 6.886, 6.999], [1.998, 8.31, 7.01], [1.999, 9.73, 5.015], [0.002, 5.483, 9.009], [-0.001, 6.898, 11.014], [1.999, 8.316, 11.002], [1.998, 9.727, 9.005], [0.011, 5.472, 13.01], [0.043, 6.89, 15.042], [2.003, 8.435, 15.058], [2.001, 9.736, 12.99], [4.001, 11.277, 0.821], [3.997, 1.229, 2.953], [5.996, 2.636, 2.968], [5.999, 4.116, 0.983], [3.995, 11.148, 4.983], [3.995, 1.249, 6.996], [5.993, 2.662, 6.997], [5.993, 4.056, 4.979], [3.995, 11.146, 9.009], [3.998, 1.241, 11.029], [5.994, 2.658, 11.003], [5.994, 4.069, 9.002], [3.994, 11.153, 13.061], [3.96, 1.342, 15.067], [5.998, 2.763, 15.079], [5.997, 4.074, 12.996], [3.996, 5.476, 1.211], [3.993, 6.92, 3.154], [5.993, 8.298, 3.042], [5.986, 9.753, 1.058], [3.994, 5.459, 5.088], [3.994, 6.895, 7.053], [5.993, 8.302, 6.988], [5.993, 9.734, 5.012], [3.994, 5.475, 9.033], [3.997, 6.902, 11.015], [5.993, 8.311, 10.924], [5.993, 9.736, 8.957], [3.988, 5.459, 12.985], [3.955, 6.886, 14.988], [5.994, 8.257, 14.809], [5.991, 9.742, 12.88], [0.124, 0.163, 17.014], [0.016, 1.728, 18.8], [1.998, 3.054, 18.959], [1.999, 4.372, 16.999], [7.99, 0.336, 20.685], [0.006, 1.653, 22.942], [2.111, 3.174, 22.977], [1.998, 4.399, 20.926], [0.004, 5.656, 17.047], [0.029, 7.103, 18.941], [2.003, 8.504, 18.823], [2.001, 10.044, 17.002], [0.026, 5.771, 20.954], [0.05, 7.092, 22.996], [1.851, 8.652, 23.133], [2.004, 10.045, 20.932], [3.877, 0.166, 17.104], [3.981, 1.701, 18.956], [5.994, 3.041, 18.946], [5.992, 4.379, 16.998], [3.986, 0.428, 20.982], [3.967, 1.709, 23.006], [5.862, 3.149, 22.99], [5.993, 4.41, 20.929], [3.991, 5.651, 16.973], [3.961, 7.104, 18.821], [5.982, 8.359, 18.9], [5.994, 9.984, 16.876], [3.974, 5.703, 20.744], [3.976, 7.135, 22.942], [6.173, 8.521, 22.988], [5.978, 10.042, 20.892], [0.139, 0.192, 25.125], [0.024, 1.717, 26.924], [1.988, 3.054, 26.993], [1.991, 4.404, 25.025], [7.99, 0.33, 28.799], [-0.006, 1.578, 31.069], [2.11, 3.059, 30.951], [1.984, 4.406, 28.977], [0.002, 5.748, 24.986], [0.029, 7.108, 26.954], [2.015, 8.493, 26.887], [2.01, 10.051, 25.057], [0.011, 5.793, 28.967], [-0.001, 7.096, 30.993], [1.868, 8.504, 31.114], [2.017, 10.044, 28.996], [3.862, 0.295, 24.977], [3.971, 1.707, 26.931], [6.003, 3.015, 26.949], [5.998, 4.406, 25.015], [3.991, 0.442, 28.951], [3.999, 1.68, 30.968], [5.881, 3.073, 30.928], [6.004, 4.408, 28.93], [3.994, 5.67, 25.098], [3.96, 7.094, 26.959], [5.971, 8.347, 27.051], [5.981, 10.046, 25.079], [3.982, 5.694, 28.854], [4.003, 7.041, 31.086], [6.13, 8.514, 31.156], [5.972, 10.043, 29.051]]}, "run_times": ["r²SCAN+rVV10 relaxation of a strained layer in VASP, 2 runs (4 to 32 atoms): 64 to 1,325 s each on 16 vCPUs (Intel Xeon).", "r²SCAN and HSE06 levels of a strained layer in VASP, 2 runs (4 to 32 atoms): 69 to 615 s each on 16 vCPUs (AMD EPYC, Intel Xeon).", "r²SCAN levels of a strained layer, without and with spin–orbit coupling, in VASP, 2 runs (4 to 32 atoms): 46 to 315 s each on 16 vCPUs (AMD EPYC, Intel Xeon).", "r²SCAN relaxation of the superlattice in VASP, 2 runs (128 atoms): 1,131 to 4,708 s each on 60 vCPUs (AMD EPYC)."]}